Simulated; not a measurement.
{"formula": "K4Ru2OBr10", "space_group": "I4/mmm", "property": "relaxed structure and formation energy", "method": {"name": "r²SCAN+rVV10", "program": "dft"}, "notes": ["A learned potential took the relaxation's first steps, and DFT finished it. No distortion of lower symmetry was looked for, except any that an order of spins or orbitals brings, so the crystal may be unstable against one.", "The hull is built from a list of measured and predicted phases of these elements, in the same method. Most of those were relaxed by a learned potential and then loosely by DFT, which in a few left the potential's cell as it was.", "In our tests the cohesive energies of 22 transition metals missed by 0.4 eV per atom on average, and a compound carries its elements' errors in proportion.", "A label such as K1 counts that element's sites, in the structure's order.", "The formation energy is relative to bcc K, hcp Ru, O₂ molecules and solid Br₂.", "Our list of phases has no other structure of this formula, so none was compared."], "caution": "Some of these results are doubtful; see the notes after them.", "structure": {"cell": {"a": 7.461, "c": 17.485}, "sites": [["K", "4c", 0, 0.5, 0], ["K", "4d", 0, 0.5, 0.25], ["Ru", "4e", 0, 0, 0.1022], ["O", "2a", 0, 0, 0], ["Br", "4e", 0, 0, 0.2444], ["Br", "16m", 0.2395, 0.2395, 0.1125]], "relaxed_in": "r²SCAN+rVV10", "before_relaxation": {"source": "a guess, made by putting other elements into another crystal's structure, and relaxing or resizing it with learned potentials", "space_group": "I4/mmm", "cell": {"a": 7.517, "c": 17.784}, "sites": [["K", "4c", 0, 0.5, 0], ["K", "4d", 0, 0.5, 0.25], ["Ru", "4e", 0, 0, 0.101], ["O", "2a", 0, 0, 0], ["Br", "4e", 0, 0, 0.2418], ["Br", "16m", 0.2375, 0.2375, 0.1108]]}}, "values": {"formation_energy_eV_per_atom": -1.232, "energy_above_hull_meV_per_atom": 2, "cohesive_energy_eV_per_atom": 3.28, "band_gap_eV": 0.75, "gap_is_direct": false, "least_direct_gap_eV": 0.79, "density_g_per_cm3": 4.0, "volume_Å3_per_atom": 28.63, "magnetic_order": "none", "dimensions_of_bonding": 3, "is_polar": false, "nearest_neighbours_Å": {"Ru–O": 1.79, "Ru–Br": 2.49, "K–Br": 3.29}, "neighbours": {"K1": "8 Br at 3.29 Å [KBr₈ cube]", "K2": "12 Br (8 at 3.57 and 4 at 3.73 Å) [KBr₁₂ cuboctahedron]", "Ru": "1 O at 1.79 Å and 5 Br (1 at 2.49 and 4 at 2.53 Å) [RuOBr₅ octahedron, angles 86 to 94°]", "O": "2 Ru at 1.79 Å (180° apart)", "Br1": "1 Ru at 2.49 Å and 4 K at 3.73 Å", "Br2": "1 Ru at 2.53 Å and 4 K (2 at 3.29 and 2 at 3.57 Å)"}, "shortest_distances_of_other_pairs_Å": {"Ru–Ru": 3.57}, "lowest_mixture_of_other_formulas": [{"formula": "K2RuBr6", "space_group": "I4/mmm", "share_of_atoms": 0.794, "formation_energy_eV_per_atom": -1.124, "structure_is_by_analogy": true}, {"formula": "KBr", "space_group": "Fm-3m", "share_of_atoms": 0.118, "formation_energy_eV_per_atom": -1.979, "structure_is_from": "the Materials Project"}, {"formula": "RuO2", "space_group": "P4_2/mnm", "share_of_atoms": 0.088, "formation_energy_eV_per_atom": -1.236, "structure_is_from": "the Materials Project"}], "energy_above_that_mixture_meV_per_atom": 2}, "notes_on_the_results": {"notes": ["Through its 1 O and 5 Br, Ru shares a corner with 1 Ru (Ru–O–Ru 180°). That count leaves out K.", "The relaxed crystal is itself among the listed phases, one built by analogy with a form of K₄Ru₂OCl₁₀.", "No moments survive from a start with parallel spins.", "The band gap is indirect, from the zone-boundary point k = (0.5, 0.5, 0) to a point near k = (0.41, 0, 1). The least direct gap lies at the zone-boundary point k = (0.5, 0.5, 0). Here k is in the reciprocal axes of the conventional cell.", "At its size, the gap in r²SCAN+rVV10 is typically 20 to 40% too narrow, by our tests, and can be under half the real one."], "on_the_method": {"known_error": "On compounds with a large volume per atom in our tests, it missed measured formation enthalpies by 0.06 eV per atom and volumes by 1.7% on average. Its competing phases and elements may have used any of our builds. Put on one zero, their energies agreed within 0.13 meV per atom in nine of ten, but about one magnetic run in fifty ended in another state."}}, "run_times": {"relaxation_and_ground_state": ["The learned potential PET-MAD, first guess at the structure, which DFT may not use (17 atoms): 10 s on 4 vCPUs (Intel Xeon).", "r²SCAN+rVV10 single point, 2 runs (17 atoms): 14 s (3×3×3 k-mesh, spin-polarised) and 29 s (75 k-points) on 4 vCPUs.", "r²SCAN+rVV10 single point (17 atoms, 128 k-points): 6 s on 16 vCPUs (AMD EPYC).", "r²SCAN+rVV10 relaxation (17 atoms, 36 k-points, 6 steps): 8 s on 16 vCPUs (AMD EPYC).", "r²SCAN+rVV10 single point with band energies, 3 runs (17 atoms, 75 k-points): from 7 s (bands at 25 k-points) to 15 s (bands at 52 k-points) on 16 vCPUs, summing to 29 s.", "Together these used 15 vCPU-minutes."]}}